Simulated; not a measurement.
{"formula": "TiCuSi", "space_group": "Pnma", "property": "optical response and colour of a metal", "method": {"name": "r²SCAN", "program": "dft", "known_error": "In our tests on 21 metals, its reflectance near 633 nm missed the measured one by 4 percentage points in the median, but by 19 to 28 in copper, TiN and AuAl₂, and in an earlier test by 38 in VN."}, "notes": ["The spectrum is that of independent particles, without local fields or spin–orbit coupling. The free electrons' damping isn't calculated, but taken as 0.1 eV. The transitions between bands are smeared by 0.1 eV, and their lifetimes, which would smooth peaks and dips, are left out.", "A reflectance is a flat surface's at normal incidence, and the colour is that of its mirror reflection in daylight. They and ε are means over polarisations. The film is free-standing and has that mean ε, and the sunlight is AM1.5G. The sphere is far smaller than the wavelength, and a value for a range is a mean over photon energy.", "r²SCAN puts the filled d bands of Cu too high, so any transitions from them begin too low, in a true metal by some tenths of an eV.", "The lowest plasmon is taken as the first energy at which ε₁ rises through zero with an ε₂ under 2, or under 5 if that zero is sharp. The strongest peak of energy loss can lie far higher. Over 8 eV ε₁ often grazes zero, so the plasmon can be many eV wide, and another zero could have counted. Its energy hasn't been tested against measurement."], "values": {"unscreened_plasma_energy_of_free_electrons_eV": 2.67, "least_unscreened_plasma_energy_over_polarisations_eV": 2.32, "polarisation_of_plasmon_and_onset": "along a", "lowest_plasmon_eV": 18.77, "interband_onset_eV": null, "reflectance_percent": {"450 nm": 45, "550 nm": 48, "633 nm": 50, "650 nm": 51}, "permittivity_at_633_nm": {"ε1": 2.5, "ε2": 18}, "interband_ε2": {"0.5 eV": 53, "0.75 eV": 29, "1 eV": 25, "1.25 eV": 27, "1.5 eV": 26, "2 eV": 18, "3 eV": 13, "5 eV": 11}, "colour_CIELAB": {"L*": 75, "a*": 0, "b*": 4, "C*": 4}, "sunlight_absorbed_by_an_opaque_piece_percent": 47, "daylight_through_a_10_nm_film_percent": 26, "width_of_hyperbolic_range_eV": 0.0, "absorption_of_a_small_sphere_in_water_um2_per_um3": {"400 to 700 nm": 14, "700 to 1350 nm": 4.6}, "mean_interband_ε2_from_800_to_2500_nm": 29}, "structure": {"cell": {"a": 6.17, "b": 3.732, "c": 7.082}, "sites": [["Ti", "4c", 0.0174, 0.25, 0.1842], ["Cu", "4c", 0.1559, 0.25, 0.5688], ["Si", "4c", 0.2689, 0.25, 0.885]], "relaxed_in": "r²SCAN", "starting_structure": "a calculated one from the Materials Project"}, "ground_state": {"method": "r²SCAN", "program": "dft", "energy_above_hull_meV_per_atom": 0, "magnetic_order": "none"}, "notes_on_the_results": {"notes": ["The free electrons' plasma energy is 2.67 eV (3.2 along a, 2.3 along b and 2.4 along c). The plasmon is given for light polarised along a, where the crystal conducts best. That polarisation's ε₁ first rises through zero at 0.75 eV, but with an ε₂ of 23 that is too damped to count as a plasmon. The lowest zero that is sharp, or has little loss, is the plasmon at 18.77 eV.", "For light polarised along a, the ε₂ of the transitions between bands is already over 1 at 0.3 eV, the lowest energy that is looked at, so no onset is given. A clear window, in which it stays under 1 just above the plasmon, is looked for only where the plasmon lies under 5 eV.", "At 633 nm, depending on the polarisation, it reflects 49% along a, 47% along b and 55% along c, a contrast of 9 points by the unrounded values.", "The absorption of a small sphere of it in water has no strong, clear peak between 0.5 and 5 eV, but rises to 46 μm² per μm³ by 5 eV. The sphere's plasmon needs ε₁ near −3.5 and a small ε₂.", "From 2.08 eV to 2.53 eV, ε₁ is negative for one polarisation and positive for another, and that is the widest of several such stretches. But to count as hyperbolic it has to be larger in size than ε₂ in both, and no such range is 0.05 eV wide. Within that stretch it comes nearest at 2.32 eV, where ε is 4.2 + 12i along a, 6.5 + 19i along b and −2.4 + 17i along c."]}, "run_times": {"this_property": ["r²SCAN single point with independent-particle optics (12 atoms, 360 k-points, 72 empty bands): 16 min on 4 vCPUs (AMD EPYC)."]}}